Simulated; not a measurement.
{"formula": "Yb2Ti2O7", "space_group": "Fd-3m", "property": "relaxed structure and ground state", "method": {"name": "rVV10", "program": "VASP 6.6.1", "in_general": "The crystal is relaxed with density functional theory in VASP, a plane-wave PAW code, using rVV10, a nonlocal van der Waals functional, with spin. DFT starts from a learned potential's guess (PET-MAD or PET-OMat) where that lies near the starting structure, and from the starting structure too where the guess goes far. A few collinear magnetic orders are tried wherever a moment survives, and the relaxation keeps the starting symmetry unless such an order lowers it. All this is at 0 K, for perfectly ordered crystals, without zero-point energy, spin–orbit coupling or a Hubbard U. VASP gives the energies, forces and stresses, and our own optimiser moves the atoms and the cell, with the stress corrected for the finite cutoff.", "caveats": ["The ground state's runs didn't search the filling of the open d or f shell, so a state of lower energy, perhaps with a gap, may have been missed."]}, "notes": ["Yb's 4f electrons are in the valence. Functionals often place such levels poorly, and we haven't tested rVV10 on them."], "caution": "Some of these results are doubtful; see the notes after them.", "values": {"volume_Å3_per_atom": 11.86, "density_g_per_cm3": 7.05, "formation_energy_eV_per_atom": -3.296, "band_gap_eV": 0.0, "magnetic_order": "ferromagnetic", "net_spin_moment_μB_per_formula_unit": 2.0, "largest_atomic_spin_moment_μB": 0.8}, "structure": {"origin_choice": 2, "cell": {"a": 10.144}, "sites": [["Yb", "16c", 0, 0, 0], ["Ti", "16d", 0.5, 0.5, 0.5], ["O", "8a", 0.125, 0.125, 0.125], ["O", "48f", 0.4196, 0.125, 0.125]], "relaxed_in": "rVV10", "starting_structure": "a measured one from the Crystallography Open Database", "before_relaxation": {"space_group": "Fd-3m", "origin_choice": 2, "cell": {"a": 10.034}, "sites": [["Yb", "16c", 0, 0, 0], ["Ti", "16d", 0.5, 0.5, 0.5], ["O", "8a", 0.125, 0.125, 0.125], ["O", "48f", 0.419, 0.125, 0.125]]}}, "measured": ["Measured at 293 K: a = 10.034 Å (Uno et al., Journal of the Ceramic Society of Japan 126, 341, 2018; COD 1549366). The relaxed volume is 3.3% larger. In the measured cell, the relaxed fractional coordinates put every atom within 0.01 Å of its measured place."], "notes_on_the_results": {"notes": ["Relaxed Yb₂Ti₂O₇: space group Fd-3m, 22 atoms in the primitive cell, 11.86 Å³ per atom, 7.05 g/cm³", "Neighbours: Yb has 8 O (2 at 2.20 and 6 at 2.48 Å, the nearest two 180° apart). Ti has 6 O at 1.97 Å [TiO₆ octahedron, angles 83 to 97°]. O1 has 4 Yb at 2.20 Å. O2 has 2 Ti at 1.97 Å (131° apart) and 2 Yb at 2.48 Å. The shortest Yb–Yb distance is 3.59 Å, Yb–Ti 3.59 Å and Ti–Ti 3.59 Å.", "Formation energy: −3.296 eV per atom, from fcc Yb (space group Fm-3m), hcp Ti (space group P6_3/mmc) and O₂ molecules.", "Magnetism: undecided, since the lowest states are too close to rank with confidence. One has opposed spins and no net moment, and the results here are for another, which is ferromagnetic, with a net moment of 2.00 μB per formula unit (μ₀M = 0.179 T). The moments within atomic spheres, whose radii are about 0.4 of each atom's shortest bond and so grow with it, are Yb 0.80, O1 0.09, O2 0.05 μB.", "This is the lowest state found from 14 collinear starts. On the structure relaxed from parallel spins, rougher runs with fewer k-points give the states these energies in meV per Yb, by the share of Yb–Yb pairs that are opposed: parallel, 0; 1/3 at 3.59 Å and 2/3 at 6.21 Å, +1.4; 2/3 at 3.59 Å and 1/3 at 6.21 Å, +1.8; 2/3 at 3.59 Å and 2/3 at 6.21 Å, +2.1. The list leaves out the state without moments, which lies at +204.", "Band gap (rVV10): none, or under 0.05 eV, as the valence and conduction bands touch or nearly do. They are at most 0.01 eV apart, and the search goes no further. The density of states at the Fermi level, averaged over about 0.1 eV, is 0.41 per eV per atom. Its spin polarisation is 100%, in favour of the minority spin. It is a half-metal: the majority spin has a gap of 2.68 eV, with the Fermi level 0.24 eV above the gap's lower edge."]}, "run_times": {"this_calculation": ["VASP, rVV10 single point, 17 runs: from 2.1 min to 72 min (both of those: 22 atoms, 4×4×4 k-mesh, spin-polarised, light settings) on 32 vCPUs, summing to 5.6 h.", "The learned potential PET-OMat, finite-difference Hessian to precondition DFT's relaxation (22 atoms): 8 s on 4 vCPUs (Intel Xeon).", "VASP, rVV10 relaxation (22 atoms, 4×4×4 k-mesh, spin-polarised, 4 steps): 15 min on 32 vCPUs (AMD EPYC).", "VASP, rVV10 single point with band energies (22 atoms, 6×6×6 k-mesh, bands at 39 k-points, spin-polarised): 26 min on 32 vCPUs (AMD EPYC).", "Together these used 202 vCPU-hours."]}}